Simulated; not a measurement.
{"formula": "BiAlSe3", "space_group": "Ama2", "property": "one free layer's structure and bands, and the energy to peel it off the crystal", "method": {"name": "r²SCAN+rVV10, with HSE06 for the gap that is marked so", "program": "dft", "known_error": "In our tests its exfoliation energies lay within the wide scatter of measurements for three crystals and 35% under the one measurement for a fourth, the gaps of 11 monolayers were on average a fifth narrower than tunnelling spectra give on a substrate (which itself narrows them), and the ionisation energies of three dichalcogenides were within 0.15 eV of the usual values on a substrate, so that with the narrow gaps their affinities came out 0.4 to 0.6 eV too large, while wide-gap BN's ionisation energy was 1.5 eV too small. Those tests were all without HSE06."}, "notes": ["X lies along the layer's a, and Y along its b.", "Here k is in the reciprocal vectors of the layer's cell.", "The layer's other figures leave out spin–orbit coupling.", "The shortest contact between the crystal's layers is Se–Se.", "The layer was relaxed with about 14 Å of vacuum between its images, keeping its symmetry, and wasn't tested for distortions or unstable vibrations. Its cell is converged to about 0.3% by its stress, with any steps made between relaxations in fixed cells.", "The space group and the ground state are the bulk crystal's, as are the sizes of the errors in the later notes, though their warnings about the method hold for the layer too.", "The remaining notes are on the crystal's structure and ground state.", "Without spin–orbit coupling, the gap in r²SCAN+rVV10 of a compound of Pb, Bi or Po can be far wider than the real one, as it is in PbTe and Bi₂Te₃.", "With spin–orbit coupling a gap in r²SCAN+rVV10 is usually too narrow, so it needn't be nearer the real one than the gap without."], "caution": "Some of these results are doubtful; see the notes after them.", "structure": {"free_layer": {"layer_group_in_its_standard_setting": "pm2_1n", "cell": {"a": 4.0, "b": 6.566, "gamma": 90.0}, "columns": ["element", "x", "y", "height_Å"], "atoms": [["Bi", 0.5, 0.5305, -1.934], ["Bi", 0.0, 0.0305, 1.934], ["Al", 0.0, 0.9706, -2.958], ["Al", 0.5, 0.4706, 2.958], ["Se", 0.5, 0.8213, -4.029], ["Se", 0.0, 0.3202, -3.474], ["Se", 0.0, 0.8154, -0.801], ["Se", 0.5, 0.3154, 0.801], ["Se", 0.5, 0.8203, 3.474], ["Se", 0.0, 0.3213, 4.029]], "relaxed_in": "r²SCAN+rVV10"}, "bulk_crystal": {"cell": {"a": 4.016, "b": 22.27, "c": 6.526}, "sites": [["Bi", "4b", 0.25, 0.1628, 0], ["Al", "4b", 0.25, 0.3827, 0.0562], ["Se", "4b", 0.25, 0.0699, 0.7061], ["Se", "4b", 0.25, 0.286, 0.2143], ["Se", "4b", 0.25, 0.4079, 0.7059]], "relaxed_in": "r²SCAN+rVV10", "starting_structure": "a calculated one from the Alexandria database"}}, "values": {"exfoliation_energy_meV_per_Å2": 12.0, "exfoliation_energy_meV_per_atom": 31, "exfoliation_energy_from_a_better_stacking_meV_per_Å2": 15.4, "layer_band_gap_eV": 2.15, "layer_gap_is_direct": false, "layer_least_direct_gap_eV": 2.37, "layer_valence_top_at": "a point 0.4 of the way from Γ to X", "layer_conduction_bottom_at": "a point near k = (0.28, 0.33)", "layer_band_gap_hse06_eV": 2.47, "layer_band_gap_with_spin_orbit_eV": 1.49, "layer_ionisation_energy_eV": 6.09, "layer_electron_affinity_eV": 3.94, "layer_magnetic_order": "none", "layer_thickness_between_outermost_nuclei_Å": 8.06, "layer_strain_when_freed_percent": {"least": -0.4, "greatest": 0.6}, "layer_spacing_in_the_crystal_Å": 11.13, "shortest_contact_between_layers_Å": 3.71}, "ground_state": {"method": "r²SCAN+rVV10", "program": "dft", "energy_above_hull_meV_per_atom": 32, "magnetic_order": "none"}, "notes_on_the_results": {"notes": ["By an estimate from runs of rigid layers, the crystal would gain 3.4 meV/Å² by sliding its layers to another stacking.", "Where the edges lie is less sure than the gap, since other valleys may come close.", "In HSE06, by the DFT code, at the same positions and without spin–orbit coupling, the layer's gap is 2.47 eV, indirect by 0.22 eV. The crystal's gap in HSE06 is 2.22 eV.", "In the DFT code's r²SCAN+rVV10, the layer's gap is 1.49 eV with spin–orbit coupling and 2.15 eV without."]}, "run_times": {"this_property": ["r²SCAN+rVV10 single point, 17 runs (10 atoms): from 11 s to 30 s (both of those: 72 k-points) on 4 vCPUs (AMD EPYC), summing to 6.2 min.", "r²SCAN+rVV10 single point, 11 runs (10 atoms, 72 k-points): 8 to 13 s each on 16 vCPUs (AMD EPYC), summing to 1.9 min.", "r²SCAN+rVV10 relaxation in a fixed cell, 4 runs (10 atoms, 24 k-points, cell with vacuum): from 12 s (5 steps) to 18 s (6 steps) on 16 vCPUs (AMD EPYC), summing to 58 s.", "r²SCAN+rVV10 single point with band energies, 6 runs (10 atoms, cell with vacuum): from 14 s (18 k-points, bands at 30 k-points) to 26 s (18 k-points, bands at 44 k-points) on 16 vCPUs, summing to 1.9 min.", "r²SCAN+rVV10 single point with band energies, 2 runs (10 atoms, bands at 17 k-points, cell with vacuum): 27 s (18 k-points) and 37 s (24 k-points) on 4 vCPUs (AMD EPYC).", "HSE06 single point with band energies (10 atoms, 18 k-points, bands at 6 k-points, cell with vacuum): 43 s on 32 vCPUs (AMD EPYC).", "HSE06 single point with band energies (10 atoms, 36 k-points, bands at 3 k-points): 45 s on 16 vCPUs (AMD EPYC).", "r²SCAN+rVV10+SOC single point with band energies, 2 runs (10 atoms, 15 k-points, cell with vacuum): 29 s (with a search for the band edges over many further k-points) and 30 s (bands at 16 k-points) on 16 vCPUs (AMD EPYC).", "Together these used 2.6 vCPU-hours."]}}